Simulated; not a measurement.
{"formula": "VMnNi2", "space_group": "P4/mmm", "property": "Bader charges", "method": {"name": "r²SCAN, with Bader's analysis of the density", "program": "our DFT code", "known_error": "In our tests on over 100 crystals, our DFT code's and VASP's mean charges of an element differed by 0.01 e in the median, and by about 0.3 e at most, in perchlorates, where our DFT code's match a calculation with all the electrons."}, "notes": ["A Bader charge is not an oxidation state: in a salt it's usually smaller, and in an alloy it also counts how the atoms share the space.", "Our own script averages the atoms' charges, and gives any maximum of the density on a bond between two like atoms of a non-metal or metalloid to those atoms.", "Electrons between the atoms, as in an electride, count as an atom's unless the density has a maximum there.", "The remaining notes are on the crystal's structure and ground state.", "r²SCAN can give a metal moments that are too large, or that the real one lacks, and can choose the wrong order."], "structure": {"cell": {"a": 3.574, "c": 3.659}, "sites": [["V", "1a", 0, 0, 0], ["Mn", "1c", 0.5, 0.5, 0], ["Ni", "2e", 0, 0.5, 0.5]], "relaxed_in": "r²SCAN", "starting_structure": "a calculated one from the Alexandria database"}, "values": {"mean_charges_e": {"V": 0.96, "Mn": 0.27, "Ni": -0.61}, "mean_basin_volumes_Å3": {"V": 9.9, "Mn": 11.3, "Ni": 12.8}}, "ground_state": {"method": "r²SCAN", "program": "our DFT code", "energy_above_hull_meV_per_atom": 0, "magnetic_order": "ferrimagnetic"}, "run_times": {"this_property": ["Our DFT code, r²SCAN single point with Bader charges (4 atoms, 4,394 k-points, spin-polarised): 1.8 min on 4 vCPUs (AMD EPYC)."]}}